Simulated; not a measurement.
{"formula": "BaNiCuAs2", "space_group": "I-4m2", "property": "surface energy and work function", "of": {"face": "(1 0 3)", "terminations": ["Ni, with As at 0.57 Å beneath it as cut", "Cu, with As at 0.58 Å beneath it as cut"]}, "method": {"name": "r²SCAN on a slab", "program": "dft", "known_error": "In our r²SCAN tests, work functions were 0.2 eV too low on average and up to 0.7 (37 faces of 16 crystals), and five elements' mean surface energies within 21% of measurement; compounds' are untested."}, "notes": ["The slab has no spin, so any moment that Ni would take up at the face is left out.", "The surface stress is rough: in our test on one face of a metal, it went from 0.8 to 1.9 N/m with the mesh and the thickness.", "The cut breaks 11.2 Ba–As (3.43 Å), 5.6 Ni–Cu (2.93 Å), 2.8 Cu–As (2.39 Å) and 2.8 Ni–As (2.39 Å) bonds per nm², for the two new faces together.", "The slab's two sides differ, so its energy and stress are their means, and any pair of numbers is in the order of the terminations.", "The slab is bare and stoichiometric. A learned potential (PET-OMat) chose its cut and starting positions, from which r²SCAN relaxed it, with its middle held. A reconstruction may have been missed, and no other thickness was tried."], "structure": {"cell": {"a": 4.147, "c": 11.888}, "sites": [["Ba", "2a", 0, 0, 0], ["Ni", "2c", 0, 0.5, 0.25], ["Cu", "2d", 0, 0.5, 0.75], ["As", "4e", 0, 0, 0.3498]], "relaxed_in": "r²SCAN", "starting_structure": "a calculated one from the Alexandria database", "slab": {"atoms": 25, "thickness_A": 14.3, "surface_cell": {"a": 4.15, "b": 8.85, "gamma": 103.5}}}, "values": {"mean_surface_energy_J_per_m2": 0.56, "work_function_eV": [3.67, 3.56], "mean_tensile_surface_stress_averaged_over_directions_N_per_m": 0.4, "outer_atoms_move_out_from_slab_middle_A": [{"Ni": -0.62}, {"Cu": -0.56}]}, "ground_state": {"method": "r²SCAN", "program": "dft", "energy_above_hull_meV_per_atom": 21, "magnetic_order": "none"}, "run_times": {"this_property": ["The learned potential PET-OMat, first guess at the structure, which DFT may not use (5 atoms): 10 s on 4 vCPUs (AMD EPYC).", "The learned potential PET-OMat, screening and relaxations of candidate slabs, 3 runs (at most 112 atoms): from 46 s (1 face) to 3.3 min (12 faces) on 16 vCPUs (AMD EPYC), summing to 4.9 min.", "r²SCAN relaxation in a fixed cell, 4 runs (cell with vacuum): from 70 s (30 atoms, 49 k-points, 5 steps) to 3.4 min (40 atoms, 30 k-points, 5 steps) on 16 vCPUs (Intel Xeon), summing to 9.4 min.", "r²SCAN single point, 6 runs: from 32 s (10 atoms, 1,071 k-points) to 4.2 min (40 atoms, 63 k-points, cell with vacuum) on 16 vCPUs, summing to 12 min.", "r²SCAN single point, 2 runs (5 atoms): 2.6 min (3,332 k-points) and 3.1 min (2,254 k-points) on 4 vCPUs (Intel Xeon).", "Together these used 7.5 vCPU-hours.", "These runs were for 4 cuts of its faces together."]}}